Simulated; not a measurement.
{"fragment": "CCHCH(O)CCC", "formula": "C6H2O", "face": "Mo(110)", "about": "Part of a network of reactions for the thermal atomic layer deposition of Mo on itself. The slab was cut from the crystal at rev-vdW-DF2's lattice (a = 3.149 Å), and is 6.7 Å thick, with its lowest 50% of atoms held. In rev-vdW-DF2's tests of this slab with Cl, CO and an adatom, a finer k-mesh than the energies' moved an energy of adsorption by up to 0.03 eV (1.5%), a wider cell (where the site was the same) by 0.02 eV (0.8%), and more held layers by 0.02 eV (0.9%), where the percentages are of those energies' mean size. ", "method": "Plane-wave PAW DFT. rev-vdW-DF2 made the structures and vibrations, from starts that learned potentials proposed, and r²SCAN+rVV10, optB88-vdW and RPBE are single points on those structures. optB88-vdW is close kin to rev-vdW-DF2, so their agreement shows little, and RPBE has no dispersion, so it binds large fragments too weakly. A star marks what is adsorbed. Each fragment is alone in its cell on a clean face, where a film that grows is crowded and rough. Energies are electronic, with no zero-point energy unless they say so. The slab is Mo64, with its lowest 32 atoms held, in a cell of 1.12 nm² by 22.5 Å, with a dipole correction. Its k-mesh is 2×2 shifted for structures and 3×3 for energies, which are extrapolated from a Gaussian smearing of 0.2 eV. Each energy had a search for lower electronic states. rev-vdW-DF2's also tested for a magnet, and the other methods have spin only where it found one. Free molecules and solids were relaxed in rev-vdW-DF2 too, in cells and meshes of their own, and each method has one cutoff for them and the slab. Atoms count as bonded within 1.22 times the sum of their covalent radii plus 0.1 Å, and hollows of different stacking aren't told apart. Wavenumbers are with the slab held still, so by the reduced mass the stretch of a bond to one of its atoms is too low, by up to about half where that atom is much the lighter.", "search": "The learned potential PET-MAD relaxed 112 starts, which were made by docking it at random sites. It then tried 96 changes to the lowest. Another learned potential relaxed 144 more starts. DFT relaxed 5 of the proposed structures.", "known_errors": ["Against 9 binding energies of H, O and small molecules on Ru, Rh and Ir, derived from measurements, the mean absolute error was 0.33 eV (29% of the mean size) in rev-vdW-DF2, 0.49 (43%) in r²SCAN+rVV10, 0.33 (29%) in optB88-vdW and 0.29 (25%) in RPBE. In rev-vdW-DF2, all of them were too strong. RPBE's error is mostly that of NH₃ and two alkanes, which it binds too weakly or not at all. In rev-vdW-DF2, 7 differences between them of over 0.2 eV (0.61 on average) were 25% off, and 100% had the right sign. So rev-vdW-DF2 missed our pass mark (0.2 eV and 25%, with differences under 50% off and 85% right in sign). Trends between faces are barely tested. No measured case had a halogen, a precursor or a large ligand, or was on Mo or a compound.", "A random 75 early fragments were searched again, about three times as hard and from another seed. In rev-vdW-DF2 that found a state over 0.1 eV lower (3% of a mean formation energy) in 6 of them, by at most 0.8 eV. The larger ones among them had had about 50 to 65 starts on PET-MAD, where later ones have 112."], "first_starts_that_became_something_else_on_PET-MAD": {"CCHCHCCC* + O*": 20, "CCHC(O)CCC* + H*": 17, "CCCCHO* + CHC*": 4, "cyclo[CCCCCH(O)CH]*": 2, "others": 3}, "formation_energy_eV": {"reaction": "6 CH4(g) + H2O(g) → CCHCH(O)CCC* + 12 H2(g)", "rev-vdW-DF2": 5.44, "r²SCAN+rVV10": 6.12, "optB88-vdW": 5.57, "RPBE": 7.88, "range": "2.44 eV, 39% of their mean size (0.68 eV without RPBE)", "signs": "agree"}, "in_rev-vdW-DF2": {"bonded": "C to 3 Mo (×3); O to 2 Mo; C to 1 Mo; C to 4 Mo", "bonds_to_the_slab_Å": {"C1–Mo(s)": [2.03, 2.17, 2.25], "C2–Mo(s)": [2.22, 2.33, 2.39], "C3–Mo(s)": [2.21, 2.22, 2.44], "O6–Mo(s)": [2.13, 2.15], "C7–Mo(s)": [2.38], "C9–Mo(s)": [2.12, 2.13, 2.33, 2.42]}, "own_bonds_Å": {"C1–C2": 1.37, "C2–C3": 1.42, "C3–C4": 1.52, "C4–H5": 1.1, "C4–O6": 1.45, "C4–C7": 1.53, "C7–H8": 1.1, "C7–C9": 1.41}, "bader_charge_e": -3.1, "bader_charges_e": {"C1": -0.7, "C2": -0.47, "C3": -0.52, "C4": 0.49, "H5": 0.05, "O6": -1.05, "C7": -0.14, "H8": 0.05, "C9": -0.82}, "work_function_eV": {"clean": 4.84, "with_it": 4.59}, "d_band_centre_of_the_bonded_atoms_when_clean_eV": -0.21, "largest_move_of_a_slab_atom_Å": 0.23, "wavenumbers_cm-1": "210 242 266 291 342 376 405 425 430 449 493 517 542 556 682 764 841 850 923 1118 1155 1166 1215 1312 1408 2921 3014", "poses_and_their_eV_above_it_on_the_structures_mesh": [["C to 3 Mo (×3); O to 2 Mo; C to 1 Mo; C to 4 Mo", 0.0], ["C to 3 Mo (×4); O to 2 Mo; C to 1 Mo", 0.19], ["C to 3 Mo (×4); O to 2 Mo; C to 2 Mo", 0.2], ["C to 3 Mo (×4); O to 2 Mo; C to 1 Mo", 0.26], ["C to 3 Mo (×4); O to 3 Mo; C to 1 Mo", 0.5]], "structure_Å": "C1 0.00 0.00 1.38; C2 -0.96 0.95 1.60; C3 -1.06 2.37 1.62; C4 -1.97 3.26 2.45; H5 -1.66 3.42 3.50; O6 -1.99 4.53 1.75; C7 -3.33 2.57 2.25; H8 -3.58 1.76 2.95; C9 -4.20 3.03 1.24; Mo(s) 1.30 -0.89 0.09; Mo(s) 0.42 1.79 0.09; Mo(s) -1.54 -0.79 0.07; Mo(s) -2.60 1.74 0.15; Mo(s) -0.59 4.26 0.15; Mo(s) -3.27 4.52 0.06; Mo(s) -5.26 1.65 0.01; Mo(s) -5.93 4.26 0.08"}, "run_times": ["a search for a fragment's poses with the learned potential PET-MAD (73 atoms): 370 s on 16 vCPUs (AMD EPYC).", "relaxations with a learned potential, and not DFT (73 atoms): 19 s on one shared H100.", "rev-vdW-DF2 relaxation of a slab, 6 runs (64 to 73 atoms): 29 to 97 s each on 16 vCPUs (AMD EPYC).", "rev-vdW-DF2 single point on a slab, with a search for lower electronic states, 3 runs (64 to 73 atoms): 19 to 277 s each on 16 vCPUs (AMD EPYC).", "r²SCAN+rVV10 single point on a slab, with a search for lower electronic states, 2 runs (64 to 73 atoms): 111 to 123 s each on 16 vCPUs (AMD EPYC).", "optB88-vdW single point on a slab, with a search for lower electronic states, 2 runs (64 to 73 atoms): 37 to 50 s each on 16 vCPUs (AMD EPYC).", "RPBE single point on a slab, with a search for lower electronic states, 2 runs (64 to 73 atoms): 32 to 59 s each on 16 vCPUs (AMD EPYC).", "rev-vdW-DF2 force constants of an adsorbate by finite differences in the DFT code, 2 runs (73 atoms): 360 to 370 s each on 16 vCPUs (AMD EPYC)."]}